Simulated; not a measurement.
{"series": "Si–Si + H₂O → Si–OH + H–Si, at the vacancy that O203 leaves in a stack of SiO₂ on Si(001) (model 3), and in stacks of the same bonding, by the channel's share of Ge", "what_changes": "the channel's share of Ge", "about": "These values are gathered from the members' own records, and the series may have further members that aren't given here. A pair of members is compared in the methods that have both. The methods disagree on it if two put it in opposite orders, each by more than any stated margin, and it's otherwise too close to tell if one is within that margin. Signs are counted likewise. A percentage is null where the mean size is within the margin. Agreement between methods doesn't show that they're right.", "quantities": [{"quantity": "the barrier from the start, in eV", "methods_and_checks": [{"for": ["0%: a vacancy of O, with Si"], "about": "Plane-wave PAW DFT, with waves that fade out about a cutoff of 510 eV and end at 561, the one k-point (¼, ¼, ¼) and 0.01 eV of Gaussian smearing. A learned potential proposed each route, and r²SCAN and HSE06 each relaxed its ends and its elastic band, unless a member's note says otherwise. The other hybrids are single points on HSE06's path, and the other functionals on r²SCAN's. Each member has its own lowest route, so the partner atoms can differ, as well as what the series changes. A route has a start and an end. Each is this route's own local minimum, with the reactants or the products side by side, and their lowest form can lie well under it. A site alone was relaxed once from the clean stack's structure, with no search for lower forms. Against 10 measured activation energies of H₂'s reaction with dangling bonds and of the H's loss, with zero-point terms, HSE06 was 0.35 eV off on average (16% of their size). That missed our marks, but beat predicting no change between like cases. The others' mean misses were: HISS 0.36 eV (17%), r²SCAN 0.39 eV (18%). At the Si and Ge of a channel, its barriers counted from H₂ in the gas were on average 0.33 eV too low (21%), and its energies to free an H atom 0.48 eV too high (18%). Some of the measured barriers count from H₂ dissolved in the oxide, which could move that first error by 0.1 eV (6%) either way. Those are all in Si, SiGe, SiC or SiO₂, and no other material's, passivant's or step's energy was checked. On SiO₂ on Si(001) (model 3): The disorder of so small a cell leaves a built-in field of about 0.5 V/nm in the film, in HSE06, which shifts its levels with depth."}, {"for": ["25%: a vacancy of O, with Si₀.₇₅Ge₀.₂₅"], "about": "Plane-wave PAW DFT, with waves that fade out about a cutoff of 510 eV and end at 561, the one k-point (¼, ¼, ¼) and 0.01 eV of Gaussian smearing. A learned potential proposed each route, and r²SCAN and HSE06 each relaxed its ends and its elastic band, unless a member's note says otherwise. The other hybrids are single points on HSE06's path, and the other functionals on r²SCAN's. Each member has its own lowest route, so the partner atoms can differ, as well as what the series changes. A route has a start and an end. Each is this route's own local minimum, with the reactants or the products side by side, and their lowest form can lie well under it. A site alone was relaxed once from the clean stack's structure, with no search for lower forms. Against 10 measured activation energies of H₂'s reaction with dangling bonds and of the H's loss, with zero-point terms, HSE06 was 0.35 eV off on average (16% of their size). That missed our marks, but beat predicting no change between like cases. The others' mean misses were: HISS 0.36 eV (17%), r²SCAN 0.39 eV (18%). At the Si and Ge of a channel, its barriers counted from H₂ in the gas were on average 0.33 eV too low (21%), and its energies to free an H atom 0.48 eV too high (18%). Some of the measured barriers count from H₂ dissolved in the oxide, which could move that first error by 0.1 eV (6%) either way. Those are all in Si, SiGe, SiC or SiO₂, and no other material's, passivant's or step's energy was checked. On SiO₂ on strained Si₀.₇₅Ge₀.₂₅(001): The disorder of so small a cell leaves a built-in field of about 0.5 V/nm in the film, in HSE06, which shifts its levels with depth. The alloy's order has two planes of pure Si and two of half Ge in turn, which a trend with depth will follow. The three planes beside interface 2 have no Ge."}], "members": [{"member": "0%: a vacancy of O, with Si", "HSE06": 1.73, "HISS": 1.89, "r²SCAN": 1.75, "r²SCAN+rVV10": 1.74, "RPBE": 1.7}, {"member": "25%: a vacancy of O, with Si₀.₇₅Ge₀.₂₅", "HSE06": 1.5, "HISS": 1.64, "r²SCAN": 1.54, "r²SCAN+rVV10": 1.55, "RPBE": 1.51}], "agreement": {"margin": 0.05, "all methods": {"on_each_member's_sign": {"agree": 2, "disagree": 0}, "on_each_pair's_order": {"agree": 1, "disagree": 0}}, "HISS against HSE06": {"on_each_member's_sign": {"agree": 2, "disagree": 0}, "on_each_pair's_order": {"agree": 1, "disagree": 0}, "mean_difference": 0.15, "mean_absolute_difference_as_percent_of_the_mean_size": 9.3, "mean_absolute_difference_in_changes_between_members_as_percent_of_their_mean_size": 8.7}, "r²SCAN against HSE06": {"on_each_member's_sign": {"agree": 2, "disagree": 0}, "on_each_pair's_order": {"agree": 1, "disagree": 0}, "mean_difference": 0.03, "mean_absolute_difference_as_percent_of_the_mean_size": 1.9, "mean_absolute_difference_in_changes_between_members_as_percent_of_their_mean_size": 8.7}, "r²SCAN+rVV10 against HSE06": {"on_each_member's_sign": {"agree": 2, "disagree": 0}, "on_each_pair's_order": {"agree": 1, "disagree": 0}, "mean_difference": 0.03, "mean_absolute_difference_as_percent_of_the_mean_size": 1.9, "mean_absolute_difference_in_changes_between_members_as_percent_of_their_mean_size": 17.4}, "RPBE against HSE06": {"on_each_member's_sign": {"agree": 2, "disagree": 0}, "on_each_pair's_order": {"agree": 1, "disagree": 0}, "mean_difference": -0.01, "mean_absolute_difference_as_percent_of_the_mean_size": 1.2, "mean_absolute_difference_in_changes_between_members_as_percent_of_their_mean_size": 17.4}}}, {"quantity": "the reverse barrier, in eV", "methods_and_checks": [{"for": ["0%: a vacancy of O, with Si"], "about": "Plane-wave PAW DFT, with waves that fade out about a cutoff of 510 eV and end at 561, the one k-point (¼, ¼, ¼) and 0.01 eV of Gaussian smearing. A learned potential proposed each route, and r²SCAN and HSE06 each relaxed its ends and its elastic band, unless a member's note says otherwise. The other hybrids are single points on HSE06's path, and the other functionals on r²SCAN's. Each member has its own lowest route, so the partner atoms can differ, as well as what the series changes. A route has a start and an end. Each is this route's own local minimum, with the reactants or the products side by side, and their lowest form can lie well under it. A site alone was relaxed once from the clean stack's structure, with no search for lower forms. Against 10 measured activation energies of H₂'s reaction with dangling bonds and of the H's loss, with zero-point terms, HSE06 was 0.35 eV off on average (16% of their size). That missed our marks, but beat predicting no change between like cases. The others' mean misses were: HISS 0.36 eV (17%), r²SCAN 0.39 eV (18%). At the Si and Ge of a channel, its barriers counted from H₂ in the gas were on average 0.33 eV too low (21%), and its energies to free an H atom 0.48 eV too high (18%). Some of the measured barriers count from H₂ dissolved in the oxide, which could move that first error by 0.1 eV (6%) either way. Those are all in Si, SiGe, SiC or SiO₂, and no other material's, passivant's or step's energy was checked. On SiO₂ on Si(001) (model 3): The disorder of so small a cell leaves a built-in field of about 0.5 V/nm in the film, in HSE06, which shifts its levels with depth."}, {"for": ["25%: a vacancy of O, with Si₀.₇₅Ge₀.₂₅"], "about": "Plane-wave PAW DFT, with waves that fade out about a cutoff of 510 eV and end at 561, the one k-point (¼, ¼, ¼) and 0.01 eV of Gaussian smearing. A learned potential proposed each route, and r²SCAN and HSE06 each relaxed its ends and its elastic band, unless a member's note says otherwise. The other hybrids are single points on HSE06's path, and the other functionals on r²SCAN's. Each member has its own lowest route, so the partner atoms can differ, as well as what the series changes. A route has a start and an end. Each is this route's own local minimum, with the reactants or the products side by side, and their lowest form can lie well under it. A site alone was relaxed once from the clean stack's structure, with no search for lower forms. Against 10 measured activation energies of H₂'s reaction with dangling bonds and of the H's loss, with zero-point terms, HSE06 was 0.35 eV off on average (16% of their size). That missed our marks, but beat predicting no change between like cases. The others' mean misses were: HISS 0.36 eV (17%), r²SCAN 0.39 eV (18%). At the Si and Ge of a channel, its barriers counted from H₂ in the gas were on average 0.33 eV too low (21%), and its energies to free an H atom 0.48 eV too high (18%). Some of the measured barriers count from H₂ dissolved in the oxide, which could move that first error by 0.1 eV (6%) either way. Those are all in Si, SiGe, SiC or SiO₂, and no other material's, passivant's or step's energy was checked. On SiO₂ on strained Si₀.₇₅Ge₀.₂₅(001): The disorder of so small a cell leaves a built-in field of about 0.5 V/nm in the film, in HSE06, which shifts its levels with depth. The alloy's order has two planes of pure Si and two of half Ge in turn, which a trend with depth will follow. The three planes beside interface 2 have no Ge."}], "members": [{"member": "0%: a vacancy of O, with Si", "HSE06": 2.42, "HISS": 2.7, "r²SCAN": 2.42, "r²SCAN+rVV10": 2.39, "RPBE": 2.17}, {"member": "25%: a vacancy of O, with Si₀.₇₅Ge₀.₂₅", "HSE06": 2.68, "HISS": 2.97, "r²SCAN": 2.69, "r²SCAN+rVV10": 2.65, "RPBE": 2.38}], "agreement": {"margin": 0.05, "all methods": {"on_each_member's_sign": {"agree": 2, "disagree": 0}, "on_each_pair's_order": {"agree": 1, "disagree": 0}}, "HISS against HSE06": {"on_each_member's_sign": {"agree": 2, "disagree": 0}, "on_each_pair's_order": {"agree": 1, "disagree": 0}, "mean_difference": 0.285, "mean_absolute_difference_as_percent_of_the_mean_size": 11.2, "mean_absolute_difference_in_changes_between_members_as_percent_of_their_mean_size": 3.8}, "r²SCAN against HSE06": {"on_each_member's_sign": {"agree": 2, "disagree": 0}, "on_each_pair's_order": {"agree": 1, "disagree": 0}, "mean_difference": 0.005, "mean_absolute_difference_as_percent_of_the_mean_size": 0.2, "mean_absolute_difference_in_changes_between_members_as_percent_of_their_mean_size": 3.8}, "r²SCAN+rVV10 against HSE06": {"on_each_member's_sign": {"agree": 2, "disagree": 0}, "on_each_pair's_order": {"agree": 1, "disagree": 0}, "mean_difference": -0.03, "mean_absolute_difference_as_percent_of_the_mean_size": 1.2, "mean_absolute_difference_in_changes_between_members_as_percent_of_their_mean_size": 0.0}, "RPBE against HSE06": {"on_each_member's_sign": {"agree": 2, "disagree": 0}, "on_each_pair's_order": {"agree": 1, "disagree": 0}, "mean_difference": -0.275, "mean_absolute_difference_as_percent_of_the_mean_size": 10.8, "mean_absolute_difference_in_changes_between_members_as_percent_of_their_mean_size": 19.2}}}, {"quantity": "the reaction energy, in eV", "methods_and_checks": [{"for": ["0%: a vacancy of O, with Si"], "about": "Plane-wave PAW DFT, with waves that fade out about a cutoff of 510 eV and end at 561, the one k-point (¼, ¼, ¼) and 0.01 eV of Gaussian smearing. A learned potential proposed each route, and r²SCAN and HSE06 each relaxed its ends and its elastic band, unless a member's note says otherwise. The other hybrids are single points on HSE06's path, and the other functionals on r²SCAN's. Each member has its own lowest route, so the partner atoms can differ, as well as what the series changes. A route has a start and an end. Each is this route's own local minimum, with the reactants or the products side by side, and their lowest form can lie well under it. A site alone was relaxed once from the clean stack's structure, with no search for lower forms. Against 10 measured activation energies of H₂'s reaction with dangling bonds and of the H's loss, with zero-point terms, HSE06 was 0.35 eV off on average (16% of their size). That missed our marks, but beat predicting no change between like cases. The others' mean misses were: HISS 0.36 eV (17%), r²SCAN 0.39 eV (18%). At the Si and Ge of a channel, its barriers counted from H₂ in the gas were on average 0.33 eV too low (21%), and its energies to free an H atom 0.48 eV too high (18%). Some of the measured barriers count from H₂ dissolved in the oxide, which could move that first error by 0.1 eV (6%) either way. Those are all in Si, SiGe, SiC or SiO₂, and no other material's, passivant's or step's energy was checked. On SiO₂ on Si(001) (model 3): The disorder of so small a cell leaves a built-in field of about 0.5 V/nm in the film, in HSE06, which shifts its levels with depth."}, {"for": ["25%: a vacancy of O, with Si₀.₇₅Ge₀.₂₅"], "about": "Plane-wave PAW DFT, with waves that fade out about a cutoff of 510 eV and end at 561, the one k-point (¼, ¼, ¼) and 0.01 eV of Gaussian smearing. A learned potential proposed each route, and r²SCAN and HSE06 each relaxed its ends and its elastic band, unless a member's note says otherwise. The other hybrids are single points on HSE06's path, and the other functionals on r²SCAN's. Each member has its own lowest route, so the partner atoms can differ, as well as what the series changes. A route has a start and an end. Each is this route's own local minimum, with the reactants or the products side by side, and their lowest form can lie well under it. A site alone was relaxed once from the clean stack's structure, with no search for lower forms. Against 10 measured activation energies of H₂'s reaction with dangling bonds and of the H's loss, with zero-point terms, HSE06 was 0.35 eV off on average (16% of their size). That missed our marks, but beat predicting no change between like cases. The others' mean misses were: HISS 0.36 eV (17%), r²SCAN 0.39 eV (18%). At the Si and Ge of a channel, its barriers counted from H₂ in the gas were on average 0.33 eV too low (21%), and its energies to free an H atom 0.48 eV too high (18%). Some of the measured barriers count from H₂ dissolved in the oxide, which could move that first error by 0.1 eV (6%) either way. Those are all in Si, SiGe, SiC or SiO₂, and no other material's, passivant's or step's energy was checked. On SiO₂ on strained Si₀.₇₅Ge₀.₂₅(001): The disorder of so small a cell leaves a built-in field of about 0.5 V/nm in the film, in HSE06, which shifts its levels with depth. The alloy's order has two planes of pure Si and two of half Ge in turn, which a trend with depth will follow. The three planes beside interface 2 have no Ge."}], "members": [{"member": "0%: a vacancy of O, with Si", "HSE06": -0.68, "HISS": -0.81, "r²SCAN": -0.67, "r²SCAN+rVV10": -0.64, "RPBE": -0.47}, {"member": "25%: a vacancy of O, with Si₀.₇₅Ge₀.₂₅", "HSE06": -1.18, "HISS": -1.33, "r²SCAN": -1.14, "r²SCAN+rVV10": -1.1, "RPBE": -0.87}], "agreement": {"margin": 0.05, "all methods": {"on_each_member's_sign": {"agree": 2, "disagree": 0}, "on_each_pair's_order": {"agree": 1, "disagree": 0}}, "HISS against HSE06": {"on_each_member's_sign": {"agree": 2, "disagree": 0}, "on_each_pair's_order": {"agree": 1, "disagree": 0}, "mean_difference": -0.14, "mean_absolute_difference_as_percent_of_the_mean_size": 15.1, "mean_absolute_difference_in_changes_between_members_as_percent_of_their_mean_size": 4.0}, "r²SCAN against HSE06": {"on_each_member's_sign": {"agree": 2, "disagree": 0}, "on_each_pair's_order": {"agree": 1, "disagree": 0}, "mean_difference": 0.025, "mean_absolute_difference_as_percent_of_the_mean_size": 2.7, "mean_absolute_difference_in_changes_between_members_as_percent_of_their_mean_size": 6.0}, "r²SCAN+rVV10 against HSE06": {"on_each_member's_sign": {"agree": 2, "disagree": 0}, "on_each_pair's_order": {"agree": 1, "disagree": 0}, "mean_difference": 0.06, "mean_absolute_difference_as_percent_of_the_mean_size": 6.5, "mean_absolute_difference_in_changes_between_members_as_percent_of_their_mean_size": 8.0}, "RPBE against HSE06": {"on_each_member's_sign": {"agree": 2, "disagree": 0}, "on_each_pair's_order": {"agree": 1, "disagree": 0}, "mean_difference": 0.26, "mean_absolute_difference_as_percent_of_the_mean_size": 28.0, "mean_absolute_difference_in_changes_between_members_as_percent_of_their_mean_size": 20.0}}}]}